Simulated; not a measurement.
{"formula": "Ba2MnTaS6", "space_group": "Fm-3m", "property": "plasma frequency and Fermi velocity", "method": {"name": "r²SCAN", "program": "The DFT code and BoltzTraP2 26.3.1", "known_error": "In our tests on 28 metals, its plasma frequencies missed the measured ones by 13% in the median and were mostly too high, most of all in the magnets Fe and FeSn, at 1.7 and 2.6 times the measured."}, "notes": ["BoltzTraP2 interpolated the bands from 770 irreducible k-points. The sums over the Fermi surface are at 300 K, without spin–orbit coupling. The plasma frequency is Drude's, unscreened. All electrons are taken to have one mean free path λ, which isn't calculated. Correlations that make electrons heavier are left out.", "These are the figures of the magnetic order that is given, and can change much with that order.", "The remaining notes are on the crystal's structure and ground state.", "Without a U, r²SCAN can turn an insulating sulfide or selenide with moments into a metal, as r²SCAN did GaV₄S₈ in our tests, though most such metals had no gap in HSE06 either.", "r²SCAN can give a metal moments that are too large, or that the real one lacks, and can choose the wrong order."], "values": {"plasma_frequency_eV": 2.56, "rms_fermi_velocity_1e5_m_per_s": 3.97, "resistivity_times_mean_free_path_1e-16_ohm_m2": 37.1}, "structure": {"cell": {"a": 9.712}, "sites": [["Ba", "8c", 0.25, 0.25, 0.25], ["Mn", "4a", 0, 0, 0], ["Ta", "4b", 0.5, 0.5, 0.5], ["S", "24e", 0.2505, 0, 0]], "relaxed_in": "r²SCAN", "starting_structure": "a calculated one from the Open Quantum Materials Database"}, "ground_state": {"method": "r²SCAN", "program": "dft", "energy_above_hull_meV_per_atom": 77, "magnetic_order": "antiferromagnetic"}, "notes_on_the_results": {"notes": ["On their own k-mesh, these sums have 0.36 states per eV and atom at the Fermi level."]}, "run_times": {"this_property": ["r²SCAN single point with band energies, 10 runs (20 atoms, 216 k-points, spin-polarised): from 20 s (bands at 24 k-points) to 80 s (bands at 320 k-points) on 16 vCPUs, summing to 10 min.", "BoltzTraP2, band interpolation and Boltzmann transport, 5 runs (20 atoms, 14 bands): from 3 s (24 irreducible k-points) to 8 s (770 irreducible k-points) on 4 vCPUs (AMD EPYC), summing to 25 s.", "Together these used 2.7 vCPU-hours."]}}